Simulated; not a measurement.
{"formula": "Li2HgRhF8", "space_group": "Cmmm", "property": "magnetic ground state among collinear orders", "method": {"name": "r²SCAN", "program": "dft", "known_error": "On insulators without a U in our tests, it told rightly whether a magnet has a net moment or is an antiferromagnet in 124 of 135, missed measured ordered moments by 0.4 μB on average, and gave an order to 9 of 22 that really have none. Its competing phases and elements may have used any of our builds. Put on one zero, their energies agreed within 0.13 meV per atom in nine of ten, but about one magnetic run in fifty ended in another state."}, "notes": ["The moments are spins alone, and a site's is that within a sphere whose radius is about 0.4 of its atom's shortest bond. That holds only a third to three quarters of a 4d or 5d ion's spin.", "A label such as F2 counts that element's sites, in the structure's order.", "The values with spin–orbit coupling rest on a further run, with no atom moved and the spins started along c. All the others leave it out.", "The magnetic orders were compared without spin–orbit coupling, which is strong on Rh, and can change which is lowest."], "caution": "Some of these results are doubtful; see the notes after them.", "values": {"magnetic_order": "antiferromagnetic", "kind_of_order_is_decided_in_this_method": false, "net_moment_μB_per_formula_unit": 0.0, "site_moments_μB": {"Rh": [0.56, -0.56], "F2": [0.09, -0.09]}, "with_spin_orbit": {"sizes_of_spin_moments_μB": {"Rh": 0.55}}, "without_it_on_the_same_k_points": {"sizes_of_spin_moments_μB": {"Rh": 0.56}}, "list_of_orders": [{"order": "the ground state's order (spins opposed in all of the Rh–Rh pairs at 4.63 Å and all at 6.92 Å)", "energy_meV_per_magnetic_atom": -0.5}, {"order": "spins opposed in all of the Rh–Rh pairs at 4.63 Å and none at 6.92 Å", "energy_meV_per_magnetic_atom": -0.4}, {"order": "spins opposed in half of the Rh–Rh pairs at 4.63 Å and all at 6.92 Å", "energy_meV_per_magnetic_atom": -0.2}, {"order": "spins opposed in half of the Rh–Rh pairs at 4.63 Å and none at 6.92 Å", "energy_meV_per_magnetic_atom": -0.2}, {"order": "parallel spins", "energy_meV_per_magnetic_atom": 0}]}, "structure": {"cell": {"a": 6.495, "b": 6.609, "c": 6.918}, "sites": [["Li", "4k", 0, 0, 0.2376], ["Hg", "2b", 0.5, 0, 0], ["Rh", "2c", 0.5, 0, 0.5], ["F", "4i", 0, 0.1852, 0], ["F", "4j", 0, 0.2144, 0.5], ["F", "8o", 0.2939, 0, 0.2982]], "relaxed_in": "r²SCAN", "starting_structure": "a calculated one from the Alexandria database"}, "ground_state": {"method": "r²SCAN", "program": "dft", "energy_above_hull_meV_per_atom": 42}, "notes_on_the_results": {"notes": ["By their coarse meshes of k-points, the list's energies can be several meV off.", "The lowest orders that were compared lie within 1 meV per magnetic atom of each other, so in this method the crystal would order only below about 10 K, if at all, unless other pairs of spins couple more strongly.", "The magnetic order is undecided, since the lowest states are too close to rank with confidence. One of them has a net moment of 1.0 μB per formula unit, and the values are for another. Spins are opposed in all of the Rh–Rh pairs at 4.63 Å and in none at 6.49 Å.", "This is the lowest state found from seven collinear starts. The list's distances and energies, per Rh, are from rougher runs with fewer k-points, on the structure relaxed from parallel spins. With the full k-points, and relaxed only where that promised a gain, this state lies 0.5 meV per Rh below parallel spins. Relaxing this order promised next to no gain, so its structure is the one to which the parallel start relaxed. The gap depends on the order: in r²SCAN and on the same k-points, another state, with a net moment of 1.0 μB per formula unit, has a gap that is 0.15 eV narrower. The list leaves out further states, from 0.0 up.", "Without a U, the gap in r²SCAN of a compound with moments on an open d shell can be several times too narrow."]}}